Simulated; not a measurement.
{"formula": "La2TiO5", "space_group": "Pnma", "property": "shifts of the vibrations at Γ with pressure", "method": {"name": "harmonic modes at Γ, from force constants by perturbation theory in r²SCAN, in cells with 2% less and more volume, with the shape and atoms relaxed", "program": "The DFT code, with our own scripts for the modes and their slopes", "known_error": "In our tests on 14 insulators without moments, half of 62 measured slopes, all under 10 cm⁻¹ per GPa, were met within 0.4, and nine in ten within 1.1."}, "notes": ["A Grüneisen parameter is −d ln ν/d ln V, and a slope is that times the frequency over the bulk modulus, both at zero pressure and 0 K.", "Under 50 cm⁻¹ neither a Grüneisen parameter nor a slope counts as a value, since a small error in the forces can change them much.", "In our tests, two codes' Grüneisen parameters differed by up to 0.15 for lines above 170 cm⁻¹, and mostly by up to 0.4 for those from 90 to 150, and none under 90 was compared. For a line near 90 cm⁻¹ that pressure softens fast, they were −5.9 and −4.4.", "Polar modes are taken at their transverse frequencies.", "The remaining notes are on the crystal's structure and ground state.", "In a wide-gap oxide of Ti, V, Nb, Ta, Mo or W, the gap in r²SCAN is typically 0 to 15% below the measured edge of absorption, by our tests."], "caution": "Some of these results are doubtful; see the notes after them.", "values": {"highest_mode_slope_cm-1_per_GPa": 4.0, "highest_mode_gruneisen_parameter": 0.59, "least_gruneisen_parameter_of_modes_from_50_cm-1": -1.6, "modes": [{"frequency_cm-1": 47, "symmetry": "B3g", "allowed_in": "Raman", "gruneisen_parameter": null, "slope_cm-1_per_GPa": null, "kinetic_energy_and_motion": "Ti 63%, La 25%; stretches Ti–O"}, {"frequency_cm-1": 50, "symmetry": "B2g", "allowed_in": "Raman", "gruneisen_parameter": null, "slope_cm-1_per_GPa": null, "kinetic_energy_and_motion": "La 64%, O 29%"}, {"frequency_cm-1": 57, "symmetry": "Au", "allowed_in": "neither Raman nor infrared", "gruneisen_parameter": 21.6, "slope_cm-1_per_GPa": 9.9, "kinetic_energy_and_motion": "Ti 78%; stretches Ti–O"}, {"frequency_cm-1": 61, "symmetry": "B1g", "allowed_in": "Raman", "gruneisen_parameter": 11.3, "slope_cm-1_per_GPa": 5.6, "kinetic_energy_and_motion": "Ti 77%, La 17%"}, {"frequency_cm-1": 68, "symmetry": "Ag", "allowed_in": "Raman", "gruneisen_parameter": -0.5, "slope_cm-1_per_GPa": -0.3, "kinetic_energy_and_motion": "La 54%, O 26%, Ti 20%"}, {"frequency_cm-1": 76, "symmetry": "Ag", "allowed_in": "Raman", "gruneisen_parameter": 0.3, "slope_cm-1_per_GPa": 0.2, "kinetic_energy_and_motion": "La 77%, O 16%"}, {"frequency_cm-1": 78, "symmetry": "B2u", "allowed_in": "infrared", "gruneisen_parameter": 13.4, "slope_cm-1_per_GPa": 8.4, "kinetic_energy_and_motion": "Ti 82%; stretches Ti–O"}, {"frequency_cm-1": 79, "symmetry": "B3u", "allowed_in": "infrared", "gruneisen_parameter": -1.6, "slope_cm-1_per_GPa": -1.0, "kinetic_energy_and_motion": "La 70%, O 22%"}, {"frequency_cm-1": 84, "symmetry": "Au", "allowed_in": "neither Raman nor infrared", "gruneisen_parameter": 0.9, "slope_cm-1_per_GPa": 0.6, "kinetic_energy_and_motion": "La 89%"}, {"frequency_cm-1": 91, "symmetry": "B1u", "allowed_in": "infrared", "gruneisen_parameter": 0.7, "slope_cm-1_per_GPa": 0.5, "kinetic_energy_and_motion": "La 84%"}, {"frequency_cm-1": 94, "symmetry": "B3g", "allowed_in": "Raman", "gruneisen_parameter": 2.1, "slope_cm-1_per_GPa": 1.6, "kinetic_energy_and_motion": "La 67%, Ti 23%"}, {"frequency_cm-1": 99, "symmetry": "Ag", "allowed_in": "Raman", "gruneisen_parameter": 0.5, "slope_cm-1_per_GPa": 0.4, "kinetic_energy_and_motion": "La 88%"}, {"frequency_cm-1": 101, "symmetry": "B3u", "allowed_in": "infrared", "gruneisen_parameter": 0.5, "slope_cm-1_per_GPa": 0.4, "kinetic_energy_and_motion": "La 59%, O 33%"}, {"frequency_cm-1": 103, "symmetry": "B1g", "allowed_in": "Raman", "gruneisen_parameter": 2.5, "slope_cm-1_per_GPa": 2.1, "kinetic_energy_and_motion": "La 83%"}, {"frequency_cm-1": 111, "symmetry": "B1u", "allowed_in": "infrared", "gruneisen_parameter": 0.1, "slope_cm-1_per_GPa": 0.1, "kinetic_energy_and_motion": "La 56%, O 34%"}, {"frequency_cm-1": 113, "symmetry": "Au", "allowed_in": "neither Raman nor infrared", "gruneisen_parameter": 1.7, "slope_cm-1_per_GPa": 1.6, "kinetic_energy_and_motion": "La 81%, Ti 17%"}, {"frequency_cm-1": 114, "symmetry": "B2u", "allowed_in": "infrared", "gruneisen_parameter": 1.6, "slope_cm-1_per_GPa": 1.5, "kinetic_energy_and_motion": "La 93%"}, {"frequency_cm-1": 114, "symmetry": "B1g", "allowed_in": "Raman", "gruneisen_parameter": 3.0, "slope_cm-1_per_GPa": 2.8, "kinetic_energy_and_motion": "La 84%"}, {"frequency_cm-1": 120, "symmetry": "B3g", "allowed_in": "Raman", "gruneisen_parameter": 1.6, "slope_cm-1_per_GPa": 1.6, "kinetic_energy_and_motion": "La 89%"}, {"frequency_cm-1": 128, "symmetry": "B2g", "allowed_in": "Raman", "gruneisen_parameter": 1.9, "slope_cm-1_per_GPa": 2.0, "kinetic_energy_and_motion": "La 94%"}, {"frequency_cm-1": 129, "symmetry": "B3u", "allowed_in": "infrared", "gruneisen_parameter": 0.9, "slope_cm-1_per_GPa": 1.0, "kinetic_energy_and_motion": "La 82%"}, {"frequency_cm-1": 138, "symmetry": "Ag", "allowed_in": "Raman", "gruneisen_parameter": -0.3, "slope_cm-1_per_GPa": -0.4, "kinetic_energy_and_motion": "O 53%, La 34%"}, {"frequency_cm-1": 147, "symmetry": "B2g", "allowed_in": "Raman", "gruneisen_parameter": 1.1, "slope_cm-1_per_GPa": 1.4, "kinetic_energy_and_motion": "La 65%, O 24%"}, {"frequency_cm-1": 151, "symmetry": "B2g", "allowed_in": "Raman", "gruneisen_parameter": 1.3, "slope_cm-1_per_GPa": 1.6, "kinetic_energy_and_motion": "La 76%, O 20%"}, {"frequency_cm-1": 156, "symmetry": "B1u", "allowed_in": "infrared", "gruneisen_parameter": 1.3, "slope_cm-1_per_GPa": 1.6, "kinetic_energy_and_motion": "La 65%, O 34%"}, {"frequency_cm-1": 168, "symmetry": "B1u", "allowed_in": "infrared", "gruneisen_parameter": 0.8, "slope_cm-1_per_GPa": 1.1, "kinetic_energy_and_motion": "La 55%, O 35%"}, {"frequency_cm-1": 176, "symmetry": "B3u", "allowed_in": "infrared", "gruneisen_parameter": 1.62, "slope_cm-1_per_GPa": 2.3, "kinetic_energy_and_motion": "La 56%, O 32%"}, {"frequency_cm-1": 183, "symmetry": "Ag", "allowed_in": "Raman", "gruneisen_parameter": 1.59, "slope_cm-1_per_GPa": 2.4, "kinetic_energy_and_motion": "La 53%, O 32%"}, {"frequency_cm-1": 194, "symmetry": "B1u", "allowed_in": "infrared", "gruneisen_parameter": 0.76, "slope_cm-1_per_GPa": 1.2, "kinetic_energy_and_motion": "O 44%, La 33%, Ti 23%"}, {"frequency_cm-1": 196, "symmetry": "B2g", "allowed_in": "Raman", "gruneisen_parameter": 0.48, "slope_cm-1_per_GPa": 0.8, "kinetic_energy_and_motion": "La 58%, O 30%"}, {"frequency_cm-1": 200, "symmetry": "Ag", "allowed_in": "Raman", "gruneisen_parameter": 0.83, "slope_cm-1_per_GPa": 1.4, "kinetic_energy_and_motion": "O 66%, La 29%"}, {"frequency_cm-1": 207, "symmetry": "B3u", "allowed_in": "infrared", "gruneisen_parameter": 1.43, "slope_cm-1_per_GPa": 2.4, "kinetic_energy_and_motion": "O 46%, La 36%, Ti 18%"}, {"frequency_cm-1": 208, "symmetry": "B2g", "allowed_in": "Raman", "gruneisen_parameter": 0.24, "slope_cm-1_per_GPa": 0.4, "kinetic_energy_and_motion": "O 64%, La 24%"}, {"frequency_cm-1": 214, "symmetry": "Ag", "allowed_in": "Raman", "gruneisen_parameter": 2.57, "slope_cm-1_per_GPa": 4.5, "kinetic_energy_and_motion": "O 73%, La 18%"}, {"frequency_cm-1": 224, "symmetry": "B1u", "allowed_in": "infrared", "gruneisen_parameter": 0.95, "slope_cm-1_per_GPa": 1.7, "kinetic_energy_and_motion": "O 62%, La 21%, Ti 17%"}, {"frequency_cm-1": 226, "symmetry": "B2g", "allowed_in": "Raman", "gruneisen_parameter": 1.36, "slope_cm-1_per_GPa": 2.5, "kinetic_energy_and_motion": "O 68%, Ti 30%"}, {"frequency_cm-1": 235, "symmetry": "B3g", "allowed_in": "Raman", "gruneisen_parameter": 2.72, "slope_cm-1_per_GPa": 5.2, "kinetic_energy_and_motion": "O 85%"}, {"frequency_cm-1": 238, "symmetry": "B3u", "allowed_in": "infrared", "gruneisen_parameter": 0.7, "slope_cm-1_per_GPa": 1.4, "kinetic_energy_and_motion": "O 70%, Ti 20%"}, {"frequency_cm-1": 240, "symmetry": "B2u", "allowed_in": "infrared", "gruneisen_parameter": 2.55, "slope_cm-1_per_GPa": 5.0, "kinetic_energy_and_motion": "O 79%, La 21%"}, {"frequency_cm-1": 241, "symmetry": "Ag", "allowed_in": "Raman", "gruneisen_parameter": 1.28, "slope_cm-1_per_GPa": 2.5, "kinetic_energy_and_motion": "O 49%, La 38%"}, {"frequency_cm-1": 249, "symmetry": "B1g", "allowed_in": "Raman", "gruneisen_parameter": 2.81, "slope_cm-1_per_GPa": 5.7, "kinetic_energy_and_motion": "O 89%"}, {"frequency_cm-1": 252, "symmetry": "Au", "allowed_in": "neither Raman nor infrared", "gruneisen_parameter": 2.82, "slope_cm-1_per_GPa": 5.8, "kinetic_energy_and_motion": "O 98%"}, {"frequency_cm-1": 255, "symmetry": "B2u", "allowed_in": "infrared", "gruneisen_parameter": 2.61, "slope_cm-1_per_GPa": 5.4, "kinetic_energy_and_motion": "O 95%"}, {"frequency_cm-1": 255, "symmetry": "B3u", "allowed_in": "infrared", "gruneisen_parameter": 1.35, "slope_cm-1_per_GPa": 2.8, "kinetic_energy_and_motion": "O 93%"}, {"frequency_cm-1": 258, "symmetry": "Au", "allowed_in": "neither Raman nor infrared", "gruneisen_parameter": 2.44, "slope_cm-1_per_GPa": 5.1, "kinetic_energy_and_motion": "O 90%"}, {"frequency_cm-1": 262, "symmetry": "B2g", "allowed_in": "Raman", "gruneisen_parameter": 1.24, "slope_cm-1_per_GPa": 2.6, "kinetic_energy_and_motion": "O 75%, Ti 20%"}, {"frequency_cm-1": 273, "symmetry": "B1u", "allowed_in": "infrared", "gruneisen_parameter": 1.35, "slope_cm-1_per_GPa": 3.0, "kinetic_energy_and_motion": "O 96%"}, {"frequency_cm-1": 288, "symmetry": "B1u", "allowed_in": "infrared", "gruneisen_parameter": 1.72, "slope_cm-1_per_GPa": 4.0, "kinetic_energy_and_motion": "O 90%"}, {"frequency_cm-1": 297, "symmetry": "B1g", "allowed_in": "Raman", "gruneisen_parameter": 2.02, "slope_cm-1_per_GPa": 4.9, "kinetic_energy_and_motion": "O 96%"}, {"frequency_cm-1": 302, "symmetry": "B3g", "allowed_in": "Raman", "gruneisen_parameter": 1.84, "slope_cm-1_per_GPa": 4.5, "kinetic_energy_and_motion": "O 97%"}, {"frequency_cm-1": 317, "symmetry": "B3u", "allowed_in": "infrared", "gruneisen_parameter": 1.07, "slope_cm-1_per_GPa": 2.8, "kinetic_energy_and_motion": "O 89%"}, {"frequency_cm-1": 322, "symmetry": "Au", "allowed_in": "neither Raman nor infrared", "gruneisen_parameter": 2.12, "slope_cm-1_per_GPa": 5.5, "kinetic_energy_and_motion": "O 93%"}, {"frequency_cm-1": 325, "symmetry": "B3g", "allowed_in": "Raman", "gruneisen_parameter": 2.06, "slope_cm-1_per_GPa": 5.4, "kinetic_energy_and_motion": "O 96%"}, {"frequency_cm-1": 326, "symmetry": "B2u", "allowed_in": "infrared", "gruneisen_parameter": 2.05, "slope_cm-1_per_GPa": 5.4, "kinetic_energy_and_motion": "O 96%"}, {"frequency_cm-1": 330, "symmetry": "B2g", "allowed_in": "Raman", "gruneisen_parameter": 1.24, "slope_cm-1_per_GPa": 3.3, "kinetic_energy_and_motion": "O 89%"}, {"frequency_cm-1": 334, "symmetry": "B1g", "allowed_in": "Raman", "gruneisen_parameter": 1.9, "slope_cm-1_per_GPa": 5.1, "kinetic_energy_and_motion": "O 97%"}, {"frequency_cm-1": 335, "symmetry": "Ag", "allowed_in": "Raman", "gruneisen_parameter": 1.24, "slope_cm-1_per_GPa": 3.4, "kinetic_energy_and_motion": "O 98%"}, {"frequency_cm-1": 342, "symmetry": "Ag", "allowed_in": "Raman", "gruneisen_parameter": 0.93, "slope_cm-1_per_GPa": 2.6, "kinetic_energy_and_motion": "O 99%"}, {"frequency_cm-1": 342, "symmetry": "B3u", "allowed_in": "infrared", "gruneisen_parameter": 1.13, "slope_cm-1_per_GPa": 3.1, "kinetic_energy_and_motion": "O 83%"}, {"frequency_cm-1": 343, "symmetry": "B2g", "allowed_in": "Raman", "gruneisen_parameter": 1.07, "slope_cm-1_per_GPa": 3.0, "kinetic_energy_and_motion": "O 88%"}, {"frequency_cm-1": 355, "symmetry": "B3u", "allowed_in": "infrared", "gruneisen_parameter": 0.95, "slope_cm-1_per_GPa": 2.7, "kinetic_energy_and_motion": "O 85%"}, {"frequency_cm-1": 378, "symmetry": "B1u", "allowed_in": "infrared", "gruneisen_parameter": 1.21, "slope_cm-1_per_GPa": 3.7, "kinetic_energy_and_motion": "O 79%, Ti 19%"}, {"frequency_cm-1": 394, "symmetry": "Au", "allowed_in": "neither Raman nor infrared", "gruneisen_parameter": 0.92, "slope_cm-1_per_GPa": 2.9, "kinetic_energy_and_motion": "O 99%"}, {"frequency_cm-1": 394, "symmetry": "B1g", "allowed_in": "Raman", "gruneisen_parameter": 0.93, "slope_cm-1_per_GPa": 3.0, "kinetic_energy_and_motion": "O 98%"}, {"frequency_cm-1": 413, "symmetry": "B2g", "allowed_in": "Raman", "gruneisen_parameter": 1.04, "slope_cm-1_per_GPa": 3.5, "kinetic_energy_and_motion": "O 93%"}, {"frequency_cm-1": 416, "symmetry": "B1u", "allowed_in": "infrared", "gruneisen_parameter": 0.59, "slope_cm-1_per_GPa": 2.0, "kinetic_energy_and_motion": "O 89%"}, {"frequency_cm-1": 416, "symmetry": "B3g", "allowed_in": "Raman", "gruneisen_parameter": 1.02, "slope_cm-1_per_GPa": 3.4, "kinetic_energy_and_motion": "O 99%"}, {"frequency_cm-1": 416, "symmetry": "B2u", "allowed_in": "infrared", "gruneisen_parameter": 1.02, "slope_cm-1_per_GPa": 3.5, "kinetic_energy_and_motion": "O 99%"}, {"frequency_cm-1": 417, "symmetry": "Ag", "allowed_in": "Raman", "gruneisen_parameter": 0.57, "slope_cm-1_per_GPa": 1.9, "kinetic_energy_and_motion": "O 85%"}, {"frequency_cm-1": 430, "symmetry": "B2g", "allowed_in": "Raman", "gruneisen_parameter": 0.62, "slope_cm-1_per_GPa": 2.2, "kinetic_energy_and_motion": "O 84%"}, {"frequency_cm-1": 438, "symmetry": "Ag", "allowed_in": "Raman", "gruneisen_parameter": 0.32, "slope_cm-1_per_GPa": 1.1, "kinetic_energy_and_motion": "O 76%, Ti 22%"}, {"frequency_cm-1": 440, "symmetry": "B1u", "allowed_in": "infrared", "gruneisen_parameter": 0.24, "slope_cm-1_per_GPa": 0.8, "kinetic_energy_and_motion": "O 74%, Ti 24%"}, {"frequency_cm-1": 447, "symmetry": "B3u", "allowed_in": "infrared", "gruneisen_parameter": 0.38, "slope_cm-1_per_GPa": 1.4, "kinetic_energy_and_motion": "O 90%"}, {"frequency_cm-1": 464, "symmetry": "B2g", "allowed_in": "Raman", "gruneisen_parameter": 0.94, "slope_cm-1_per_GPa": 3.5, "kinetic_energy_and_motion": "O 97%"}, {"frequency_cm-1": 473, "symmetry": "B1u", "allowed_in": "infrared", "gruneisen_parameter": 0.94, "slope_cm-1_per_GPa": 3.6, "kinetic_energy_and_motion": "O 94%"}, {"frequency_cm-1": 474, "symmetry": "Ag", "allowed_in": "Raman", "gruneisen_parameter": 1.04, "slope_cm-1_per_GPa": 4.0, "kinetic_energy_and_motion": "O 97%"}, {"frequency_cm-1": 497, "symmetry": "B3u", "allowed_in": "infrared", "gruneisen_parameter": 0.98, "slope_cm-1_per_GPa": 4.0, "kinetic_energy_and_motion": "O 96%"}, {"frequency_cm-1": 509, "symmetry": "B2u", "allowed_in": "infrared", "gruneisen_parameter": 1.07, "slope_cm-1_per_GPa": 4.4, "kinetic_energy_and_motion": "O 100%; stretches Ti–O"}, {"frequency_cm-1": 510, "symmetry": "B3g", "allowed_in": "Raman", "gruneisen_parameter": 1.07, "slope_cm-1_per_GPa": 4.4, "kinetic_energy_and_motion": "O 100%; stretches Ti–O"}, {"frequency_cm-1": 516, "symmetry": "B1g", "allowed_in": "Raman", "gruneisen_parameter": 1.07, "slope_cm-1_per_GPa": 4.5, "kinetic_energy_and_motion": "O 100%; stretches Ti–O"}, {"frequency_cm-1": 518, "symmetry": "Au", "allowed_in": "neither Raman nor infrared", "gruneisen_parameter": 1.07, "slope_cm-1_per_GPa": 4.5, "kinetic_energy_and_motion": "O 100%; stretches Ti–O"}, {"frequency_cm-1": 545, "symmetry": "Ag", "allowed_in": "Raman", "gruneisen_parameter": 1.3, "slope_cm-1_per_GPa": 5.7, "kinetic_energy_and_motion": "O 61%, Ti 39%; stretches Ti–O"}, {"frequency_cm-1": 547, "symmetry": "B1u", "allowed_in": "infrared", "gruneisen_parameter": 1.33, "slope_cm-1_per_GPa": 5.9, "kinetic_energy_and_motion": "O 64%, Ti 35%; stretches Ti–O"}, {"frequency_cm-1": 602, "symmetry": "B3u", "allowed_in": "infrared", "gruneisen_parameter": 1.02, "slope_cm-1_per_GPa": 5.0, "kinetic_energy_and_motion": "O 69%, Ti 30%; stretches Ti–O"}, {"frequency_cm-1": 636, "symmetry": "Ag", "allowed_in": "Raman", "gruneisen_parameter": 0.98, "slope_cm-1_per_GPa": 5.1, "kinetic_energy_and_motion": "O 79%, Ti 21%; stretches Ti–O"}, {"frequency_cm-1": 653, "symmetry": "B2g", "allowed_in": "Raman", "gruneisen_parameter": 0.89, "slope_cm-1_per_GPa": 4.7, "kinetic_energy_and_motion": "O 81%, Ti 17%; stretches Ti–O"}, {"frequency_cm-1": 669, "symmetry": "B1u", "allowed_in": "infrared", "gruneisen_parameter": 1.01, "slope_cm-1_per_GPa": 5.5, "kinetic_energy_and_motion": "O 95%; stretches Ti–O"}, {"frequency_cm-1": 682, "symmetry": "B2g", "allowed_in": "Raman", "gruneisen_parameter": 0.98, "slope_cm-1_per_GPa": 5.4, "kinetic_energy_and_motion": "O 75%, Ti 24%; stretches Ti–O"}, {"frequency_cm-1": 693, "symmetry": "B3u", "allowed_in": "infrared", "gruneisen_parameter": 0.98, "slope_cm-1_per_GPa": 5.5, "kinetic_energy_and_motion": "O 82%, Ti 17%; stretches Ti–O"}, {"frequency_cm-1": 771, "symmetry": "Ag", "allowed_in": "Raman", "gruneisen_parameter": 0.66, "slope_cm-1_per_GPa": 4.1, "kinetic_energy_and_motion": "O 82%, Ti 18%; stretches Ti–O"}, {"frequency_cm-1": 793, "symmetry": "B3u", "allowed_in": "infrared", "gruneisen_parameter": 0.69, "slope_cm-1_per_GPa": 4.5, "kinetic_energy_and_motion": "O 77%, Ti 23%; stretches Ti–O"}, {"frequency_cm-1": 811, "symmetry": "B2g", "allowed_in": "Raman", "gruneisen_parameter": 0.6, "slope_cm-1_per_GPa": 3.9, "kinetic_energy_and_motion": "O 76%, Ti 23%; stretches Ti–O"}, {"frequency_cm-1": 826, "symmetry": "B1u", "allowed_in": "infrared", "gruneisen_parameter": 0.59, "slope_cm-1_per_GPa": 4.0, "kinetic_energy_and_motion": "O 76%, Ti 24%; stretches Ti–O"}], "bulk_modulus_GPa": 123, "percent_change_of_axes_for_1_percent_of_volume": {"a": 0.34, "b": 0.2, "c": 0.46}}, "structure": {"cell": {"a": 11.038, "b": 3.929, "c": 11.431}, "sites": [["La", "4c", 0.096, 0.25, 0.2157], ["La", "4c", 0.1364, 0.25, 0.5608], ["Ti", "4c", 0.1935, 0.25, 0.8722], ["O", "4c", 0.0385, 0.25, 0.8299], ["O", "4c", 0.2264, 0.25, 0.0337], ["O", "4c", 0.2618, 0.25, 0.3758], ["O", "4c", 0.2811, 0.25, 0.7298], ["O", "4c", 0.4915, 0.25, 0.102]], "relaxed_in": "r²SCAN", "starting_structure": "a measured one from the Crystallography Open Database"}, "ground_state": {"method": "r²SCAN", "program": "dft", "energy_above_hull_meV_per_atom": 0, "magnetic_order": "none"}, "notes_on_the_results": {"notes": ["The line at 47 cm⁻¹ would turn imaginary within the range of volume, so its slope holds only close to the relaxed crystal.", "A separate calculation of its harmonic spectrum, by frozen waves, found no imaginary mode at its own wavevectors."]}, "run_times": {"this_property": ["r²SCAN relaxation in a fixed cell, 6 runs (32 atoms, 90 k-points): from 35 s (3 steps) to 58 s (6 steps) on 16 vCPUs (AMD EPYC), summing to 4.4 min.", "r²SCAN DFPT Γ-point phonons with their ground state, 3 runs (32 atoms, 20 k-points): 84 s to 1.8 min each on 16 vCPUs (AMD EPYC), summing to 4.9 min.", "Together these used 2.5 vCPU-hours."]}}